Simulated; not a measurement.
{"material": "A free film of monoclinic (P2₁/c) HfO2 with (001) faces, 8 layers of cations thick, at its crystal's own lattice, bare", "series": ["A free film of monoclinic (P2₁/c) HfO2 with (001) faces, at its crystal's own lattice, bare. What changes is the thickness.", "A free film of a compound in the phase monoclinic (P2₁/c) with (001) faces, 8 layers of cations thick, at its crystal's own lattice, bare. What changes is the compound.", "A free film of monoclinic (P2₁/c) HfO2 with (001) faces, 8 layers of cations thick, bare. What changes is the strain.", "A free film of monoclinic (P2₁/c) HfO2 with (001) faces, 8 layers of cations thick, at its crystal's own lattice, with both faces ended alike. What changes is the ending.", "A free film of HfO2 with faces that come from the fluorite cube's {100}, 8 layers of cations thick, at its crystal's own lattice, bare. What changes is the phase and its face."], "method": "Plane-wave PAW DFT in VASP 6.6.1, with static nuclei and a 600 eV cutoff, on a neutral periodic film of Hf16O32 with 14 Å of vacuum and a dipole correction. It was cut from the crystal's r²SCAN+rVV10 structure (indexed on a cell of 5.087, 5.183 and 5.249 Å at 90.0°, 99.3° and 90.0°), with a face of 5.087 × 5.183 Å at 90.0°. Energies are on a 2×2 k-mesh that is shifted off Γ. Levels are on a 2×2 one with Γ, which can miss a band's edge, and so are HSE06's energies, as differences from r²SCAN+rVV10's. One-shot HSE06 is HSE06's energy and levels on r²SCAN+rVV10's orbitals, without self-consistency. There is no vibrational energy, substrate or electrode. The learned potential PET-MAD, with an electrostatic term of ours, relaxed 162 arrangements of a face on 1 cut between the layers of cations, with the inside held, and then 10 whole films. It also relaxed 3 starts made from the forms that like films take at another thickness or strain, in a smaller cell or in a like compound. With steps from PET-MAD, r²SCAN+rVV10 relaxed 1 structure. No larger cell was searched, and no other phase unless this film or a like one fell into it. Every atom was free, with no symmetry. The other functionals' values are single points on that structure and on its crystal's. By our own marks, a film keeps its phase if at most a twentieth of its middle layers' bonds break, as few are new, and as vectors they lie within 0.42 Å of the crystal's on average. A bond that moves by over 1.2 Å counts as broken.", "known_errors": ["r²SCAN+rVV10's bare surface energies, as means over Wulff shapes, against 17 measured on oxides, nearly all by calorimetry on powders: 28% off on average (our mark is 25%), and 7 are too large in size; the changes between them are 79% off (mark 50%), and 37 of 49 go the right way. This missed our marks. The measurements disagree too: monoclinic ZrO2 has 3.45 J/m² by its heat of solution (Radha et al., 2009), and 1.93 by that of adsorbing water (Drazin and Castro, 2015).", "r²SCAN+rVV10's shifts of the outer atoms, against 18 from diffraction on TiO2, Al2O3, MgO and ZnO: 64% off on average (our mark is 40%), and 12 are too large in size; 16 of 18 have the right sign. This missed our marks.", "The crystals' ionisation energies in HSE06, one-shot or self-consistent, against 9 from photoemission on oxides and GaN: 7% off on average (our mark is 10%), and 3 are too large in size; the changes between them are 71% off (mark 50%), and 24 of 27 go the right way. This missed our marks.", "A search with twice the effort, from another seed, found a lower form, by over 0.02 J/m², in 0 of 40 bare films that keep their phase. The largest gain was 0.00 J/m², or 0% of their mean surface energy.", "The records give the forms so found, but a film with no such start may have missed as much.", "In PBEsol, Quantum ESPRESSO's energies for each area differ from VASP's by 1.1% on average, in 82 of our bare films.", "On average over the 348 of our bare HfO2 films that had both, one-shot HSE06 differs from self-consistent HSE06 by 0.3% in the energy for each area, +0.05 eV (+0.6%) in the ionisation energy and +0.13 eV (+2.5%) in the gap.", "Another code, our DFT code, with its own PAW files, puts the polar, antipolar and tetragonal crystals' r²SCAN+rVV10 energies over the monoclinic's within 2.1 meV per cation of VASP's, and within 3.5%."], "thickness_at_the_crystal's_density_nm": 2.07, "r²SCAN+rVV10_phase": "Of the 70 bonds that its middle has as cut, it has broken 0, and it has made 0 new. As vectors they lie 0.07 Å from the crystal's. The coordination there is 6.7. So it keeps its phase.", "energies": {"about": "The film's energy over that of its crystal, for the area of its two faces, so it's their mean.", "surface_energy_J_per_m2": {"r²SCAN+rVV10": 2.039, "r²SCAN": 1.773, "PBEsol": 1.702, "LDA": 1.985, "one-shot HSE06": 1.621, "HSE06": 1.616, "spread_as_percent_of_the_main_value": 21}, "the_compound's_usual_phase": "monoclinic (P2₁/c)", "the_film's_energy_over_that_phase's_crystal_meV_per_cation": {"r²SCAN+rVV10": 419.4, "r²SCAN": 364.7, "PBEsol": 350.0, "LDA": 408.4, "one-shot HSE06": 333.4, "HSE06": 332.5}}, "r²SCAN+rVV10_stress": {"about": "The film's stress beyond its crystal's, as the mean of its two faces. It's positive where a face would shrink, and x is along the cell's first axis.", "surface_stress_N_per_m": {"xx": 3.08, "yy": 4.13, "xy": 5.7}}, "levels_eV": {"the_top's_vacuum_over_the_bottom's": {"r²SCAN+rVV10": -0.01, "r²SCAN": -0.01, "PBEsol": -0.01, "LDA": -0.01, "HSE06": -0.01}, "about_the_edges": "Against the vacuum beside each face. The film's own edges are its last filled and first empty levels, wherever in the film they lie. The crystal's edges are those of the bulk, placed by the mean potential at the middle layers' cations, so they leave out surface states and confinement.", "the_film's_own_edges": {"r²SCAN+rVV10": {"top": {"ionisation_energy": 7.39, "electron_affinity": 3.21}, "bottom": {"ionisation_energy": 7.39, "electron_affinity": 3.21}, "gap": 4.18}, "one-shot HSE06": {"top": {"ionisation_energy": 8.15, "electron_affinity": 2.77}, "bottom": {"ionisation_energy": 8.16, "electron_affinity": 2.78}, "gap": 5.39}, "HSE06": {"top": {"ionisation_energy": 8.09, "electron_affinity": 2.84}, "bottom": {"ionisation_energy": 8.1, "electron_affinity": 2.85}, "gap": 5.25}}, "the_crystal's_edges": {"r²SCAN+rVV10": {"top": {"ionisation_energy": 7.75, "electron_affinity": 3.2}, "bottom": {"ionisation_energy": 7.76, "electron_affinity": 3.2}, "gap": 4.55}, "one-shot HSE06": {"top": {"ionisation_energy": 8.49, "electron_affinity": 2.73}, "bottom": {"ionisation_energy": 8.49, "electron_affinity": 2.74}, "gap": 5.76}, "HSE06": {"top": {"ionisation_energy": 8.47, "electron_affinity": 2.81}, "bottom": {"ionisation_energy": 8.47, "electron_affinity": 2.82}, "gap": 5.66}}}, "r²SCAN+rVV10_structure": {"about": "Coordinations are Hoppe's effective ones, with their weighted bond lengths. An anion's charge is Bader's, with its hydrogens'. A face's anions are those down to 1.2 Å under its outer layer of cations.", "space_group_within_0.05_A": "P-1", "its_cut_leaves_two_like_faces": true, "the_crystal": {"coordination": 6.8, "bond_A": 2.125, "bader_charge_e": 2.65, "anions": ["4 O on 3 cations at 2.08 Å, -1.30 e", "4 O on 4 cations at 2.19 Å, -1.35 e"]}, "layers_of_cations_from_the_top": {"coordination": [4.9, 6.4, 6.6, 6.7, 6.7, 6.6, 6.4, 4.9], "bond_A": [2.055, 2.115, 2.122, 2.123, 2.123, 2.122, 2.115, 2.055], "bader_charge_e": [2.59, 2.65, 2.65, 2.65, 2.65, 2.65, 2.65, 2.59]}, "spacings_between_them_A": [2.627, 2.616, 2.604, 2.6, 2.605, 2.616, 2.627], "their_changes_from_the_crystal's_percent": [1.4, 1.0, 0.6, 0.4, 0.6, 1.0, 1.4], "each_face's_anions_and_any_foreign_ones_inside": {"top": ["2 O on 2 cations at 2.03 Å, -1.28 e", "1 O on 3 cations at 2.04 Å, -1.27 e", "1 O on 4 cations at 2.23 Å, -1.37 e"], "bottom": ["2 O on 2 cations at 2.03 Å, -1.28 e", "1 O on 3 cations at 2.04 Å, -1.27 e", "1 O on 4 cations at 2.23 Å, -1.37 e"]}, "cell_A": [[5.087, 0.0, 0.0], [0.0, 5.183, 0.0], [0.0, 0.0, 34.4]], "fractional_positions": {"O": "0.2027 0.7064 0.7960; 0.7515 0.1935 0.7856; 0.6838 0.6994 0.7479; 0.2916 0.2523 0.7360; 0.2183 0.7669 0.7216; 0.8390 0.3250 0.7059; 0.7426 0.8228 0.6734; 0.3787 0.2529 0.6564; 0.2858 0.7391 0.6473; 0.9250 0.1701 0.6285; 0.8207 0.6686 0.5986; 0.4634 0.2434 0.5794; 0.3665 0.7580 0.5722; 0.0113 0.3333 0.5521; 0.9023 0.8339 0.5235; 0.5479 0.2573 0.5034; 0.4499 0.7421 0.4966; 0.0955 0.1655 0.4765; 0.9866 0.6661 0.4479; 0.6314 0.2414 0.4279; 0.5345 0.7560 0.4206; 0.1771 0.3307 0.4014; 0.0729 0.8294 0.3715; 0.7120 0.2605 0.3527; 0.6192 0.7467 0.3436; 0.2553 0.1768 0.3266; 0.1589 0.6747 0.2941; 0.7796 0.2329 0.2784; 0.7063 0.7474 0.2640; 0.3141 0.3003 0.2521; 0.2466 0.8062 0.2144; 0.7952 0.2934 0.2040", "Hf": "0.4427 0.9530 0.7695; 0.9811 0.4658 0.7623; 0.5079 0.5424 0.6952; 0.0680 0.0433 0.6839; 0.5891 0.9558 0.6196; 0.1555 0.4578 0.6074; 0.6732 0.5421 0.5440; 0.2404 0.0417 0.5316; 0.7575 0.9577 0.4684; 0.3247 0.4573 0.4560; 0.8425 0.5417 0.3926; 0.4088 0.0437 0.3804; 0.9298 0.9564 0.3162; 0.4899 0.4572 0.3048; 0.0169 0.5340 0.2377; 0.5553 0.0468 0.2305"}}, "run_times": ["a crystal's r²SCAN+rVV10 relaxation in VASP, with steps from PET-MAD (12 atoms): 473 s on 16 vCPUs (AMD EPYC).", "a search of the faces with the learned potential PET-MAD, 2 runs (48 atoms): 121 to 182 s each on 16 vCPUs (AMD EPYC, Intel Xeon).", "a film's r²SCAN+rVV10 relaxation in VASP, with steps from PET-MAD (48 atoms): 664 s on 16 vCPUs (Intel Xeon).", "relaxations with the learned potential PET-MAD (48 atoms): 31 s on 8 vCPUs (AMD EPYC).", "a film's single points in VASP, in r²SCAN+rVV10, r²SCAN, PBEsol and the LDA, with Bader's charges by critic2 (48 atoms): 1,329 s on 16 vCPUs (Intel Xeon).", "a film's one-shot HSE06 single point in VASP, after one in r²SCAN+rVV10 (48 atoms): 852 s on 16 vCPUs (Intel Xeon).", "a film's HSE06 single point in VASP, after one in r²SCAN+rVV10 (48 atoms): 3,523 s on 32 vCPUs (AMD EPYC).", "a crystal's single points in VASP, in r²SCAN+rVV10, r²SCAN, PBEsol and the LDA, with Bader's charges by critic2 (12 atoms): 188 s on 8 vCPUs (AMD EPYC).", "a crystal's one-shot HSE06 single point in VASP, after one in r²SCAN+rVV10, 2 runs (12 atoms): 135 to 137 s each on 8 vCPUs (AMD EPYC).", "a crystal's HSE06 single point in VASP, after one in r²SCAN+rVV10 (12 atoms): 495 s on 16 vCPUs (AMD EPYC).", "a crystal's single points in VASP, in r²SCAN+rVV10, r²SCAN, PBEsol and the LDA, with Bader's charges by critic2 (12 atoms): 176 s on 16 vCPUs (AMD EPYC).", "a crystal's HSE06 single point in VASP, after one in r²SCAN+rVV10 (12 atoms): 583 s on 32 vCPUs (AMD EPYC)."]}